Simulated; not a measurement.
{"formula": "Cu2Al2Se3S", "space_group": "C2", "property": "point defect", "of": {"defect": "N on Se's site", "site": ["Se", "4c", 0.2502, 0.7341, 0.7502]}, "method": {"name": "HSE06 supercell at one k-point, with the atoms held where r²SCAN left them after a search in PBEsol, and corrected for its size", "program": "VASP 6.6.1, with our DFT code for the band gap and the permittivities, and pydefect 0.10.1 for the correction", "known_error": "Only two deep acceptors' levels were checked, which were 0.06 and 0.13 eV deeper than measured; it binds localised holes less deeply than our study in r²SCAN, by up to 2 eV in the widest gaps."}, "notes": ["Only the nearest neighbours are listed, so longer bonds may be left out.", "The remaining notes are on the crystal's structure and ground state.", "r²SCAN puts Cu's and Ag's filled d levels too high, so such a compound's gap is typically 0.6 to 1.1 eV too narrow, and can close."], "caution": "Some of these results are doubtful; see the notes after them.", "structure": {"cell": {"a": 12.183, "b": 5.52, "c": 5.516, "beta": 116.53}, "sites": [["Cu", "4c", 0.1179, 0, 0.8519], ["Al", "4c", 0.1227, 0.4793, 0.3787], ["Se", "2a", 0, 0.7332, 0], ["Se", "4c", 0.2502, 0.7341, 0.7502], ["S", "2b", 0, 0.2471, 0.5]], "relaxed_in": "r²SCAN", "starting_structure": "a calculated one from the Open Quantum Materials Database"}, "values": {"host_band_gap_eV": 2.46, "stable_charges": [0, -1], "further_charges_may_be_stable": true, "transition_levels": [{"charges": "0/-1", "above_valence_band_eV": 0.31, "below_conduction_band_eV": 2.16}]}, "ground_state": {"method": "r²SCAN", "program": "our DFT code", "energy_above_hull_meV_per_atom": 4, "magnetic_order": "none"}, "notes_on_the_results": {"notes": ["Charges from +1 to −1 were calculated, in a supercell of 48 atoms whose images lie 10.3 Å apart. There, at one mean-value k-point, away from Γ, VASP relaxed seven defect structures with PBEsol, and then, with r²SCAN, the best at each charge that the defect held. A relaxation stops, often at its first step in the second functional, once it is predicted to gain under 4 meV more in the first or 8 meV in the second, and that gain is counted. One that runs out of steps may have up to 50 meV left. The size correction (after Kumagai and Oba) uses a static permittivity of 8.5 to 8.9 by axis. Of two sites it is on the one that is lowest at a charge of −1, by 0.09 eV in PBEsol. Its other charges were started only there, and on another site its levels may differ.", "VASP then ran HSE06 on three of the defect's structures and on the perfect cell, with the atoms held. Those are the states that were stable in r²SCAN or might become so, and the hybrid hasn't tested any other charge. The valence-band top is the perfect cell's highest level, moved by r²SCAN's step from its k-point to the true top, and the gap of 2.5 eV is HSE06's by our DFT code.", "As the Fermi level rises through the gap, the defect's charge goes from 0 to −1. (0/−1) lies 0.31 eV above the valence-band top and 2.16 eV below the conduction-band bottom. No positive state was found to be stable in the gap (but no starting structure put a second hole into the first one's distortion).", "Counting from the valence-band top, the study from r²SCAN's energies, in the same gap, has (0/−1) at 0.50 eV. That study's energy at a charge of 0 isn't plain r²SCAN's, whose self-interaction tends to spread a carrier. The trapped hole's energy is taken from its orbital, as calculated in the same structure without that carrier.", "At a charge of −1, it has 2 Al at 1.82 Å and 2 Cu at 1.99 Å, where Se had 2 Al at 2.39 Å and 2 Cu at 2.43 Å, and lies 0.3 Å off the site. At a charge of 0, with one unpaired electron and 74% of the atoms' spin on two Cu and one N, it has 2 Al at 1.86 Å and 2 Cu at 1.98 Å, where Se had 2 Al at 2.39 Å and 2 Cu at 2.43 Å, and lies 0.3 Å off the site.", "With self-interaction taken out, the study in r²SCAN traps a hole 0.50 eV from the valence-band top, at a charge of 0. Methods can differ by half an eV or more on such a carrier, even on one structure.", "HSE06 often makes so wide a gap too narrow, by a few tenths of an eV or, in the widest, by over 2 eV, so levels may lie further from one edge or both than is given, and one just inside the true gap may be missed."]}, "run_times": {"this_property": ["Our DFT code, r²SCAN single point (8 atoms, 60 k-points): 9 s on 4 vCPUs (Intel Xeon).", "Our DFT code, HSE06 single point with band energies (8 atoms, 60 k-points, bands at 2 k-points): 64 s on 16 vCPUs (AMD EPYC).", "Our DFT code, r²SCAN single point with band energies (8 atoms, 135 k-points, bands at 4 k-points): 18 s on 4 vCPUs (Intel Xeon 6975P-C).", "Our DFT code, r²SCAN DFPT Γ-point phonons, permittivity and Born charges with their ground state (8 atoms, 96 k-points, further k-points of its own for the field's response): 1.9 min on 4 vCPUs (AMD EPYC 9R45).", "pydefect, finite-size charge corrections, 12 runs: 2 to 3 s each on 4 vCPUs, summing to 26 s.", "Its runs, timed or not, include those on the perfect crystal, and the semilocal search for the defect's structures."]}}